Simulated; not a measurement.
{"material": "amorphous SiO₂/largely crystalline HfO₂ with an oxide layer of Ga, at 3.6×10¹⁴ cations/cm²", "family": "thinner and thicker dipole layers between amorphous silica and largely crystalline hafnia", "design": {"dopant": "Ga", "codopant": null, "share": 50, "cations": 4}, "added_cations_1e14_per_cm2": {"Ga": 3.63}, "method": "Learned potentials made this structure. NEP89 quenched the two films, and PET-MAD relaxed them, and then, with every mass set to 25 u, melted the middle of the stack at 5000 K, held it at 3200 K for 4.5 ps, cooled it to 1400 K in 9 ps and then to 100 K, and relaxed it. r²SCAN at 500 eV (PAW, Γ point, dipole correction) then relaxed it for up to 12 steps, towards 0.12 eV/Å. Atoms tagged 0 stayed where the potentials put them, and those tagged 2 moved as one body. The undoped stacks' and crystalline oxides' values were calculated beforehand in the DFT code, with the same PAW files. A threshold shift is the vacuum step of a blank, which is the same stack with a layer of HfO₂, less this stack's. The blank's layer has as many cations as this one. What HSE06 adds to the blank is taken from a blank with eight. No cell was tested for whether bonds still join the silica to the hafnia.", "check_against_measurements": "At this dose the method failed its check. With La, Al and Y, mean shifts from the blank were 0.165 V off, where predicting no shift gives 0.166, though the three came out in the measured order. From the stack with no layer, which wasn't the check's zero, they were 0.05 V off. The measured values were interpolated or scaled from other doses, and the other elements and quantities are unchecked at this one. No measured shift was compared for Ga.", "limits": "There is no silicon channel, gate metal or fixed charge, and the layer was put at the interface by hand. The potentials have no explicit long-range electrostatics. PET-MAD's energies favour large dipoles more than r²SCAN's do, so it probably exaggerates differences between layers. The slab's free faces can set its gap. The melt's height is fixed by an assumed volume for each oxide, which the added thickness mostly repeats.", "note": "This is one small glass. Its step scatters from glass to glass by 0.6 to 1.2 V, depending on the layer, so only the mean of many is a prediction. A state's shares are as the DFT code divides it among the atoms, and another division would give other shares.", "zero_of_the_shifts": "The blank only adds HfO₂ to HfO₂, which should shift nothing, yet its vacuum step lies 0.21 ± 0.05 V from that of the stack with no layer, for an unknown cause. So the zero of these shifts is unsure by about that much, and those from the blank were mostly more negative than the measured ones.", "threshold_shift_of_all_cells_V": {"mean": 0.1, "standard_error": 0.074, "cells": 126, "mean_from_the_stack_with_no_layer": 0.311}, "r2SCAN": {"vacuum_step_hafnia_less_silica_eV": -1.578, "slab_gap_eV": 4.475, "highest_filled_state_shares": {"Si": 0.01, "O": 0.95, "Hf": 0.03, "Ga": 0.01}, "lowest_empty_state_shares": {"Si": 0.0, "O": 0.4, "Hf": 0.59, "Ga": 0.0}, "threshold_shift_V": 0.511, "largest_force_left_eV_per_angstrom": 0.84, "dopants": {"Ga": {"effective_coordination_number": 4.11, "oxygen_bond_angstrom": 1.857, "share_of_its_oxygens_on_Si": 0.19, "share_of_its_oxygens_on_Hf": 0.88}}, "Si_O_Si_bridges": 43, "oxygens_on_one_Si": 10, "O_O_bonds": 0}, "structure_from_the_learned_potentials": {"cell_angstrom": [10.5, 10.5, 28.0], "elements": "Si Si Si O O Si O Si O O O O O Si O Si O Si O O O Si O O Si O O O O O Si Si Si O Si Si O Si O O O O Si O Si O O O O O Si Si O O O Si Si O O O Si O O Si O O O O O O O O Hf O O O Hf O O O O O O O O O O O Hf Hf O O O O Hf O Hf Hf Hf Hf Hf O O O O Hf O Hf O Hf Hf O O O O Hf O O Hf O Hf Hf Hf O O Hf Hf O Hf Hf O O O O Hf O O O O O O O O O Ga O O Ga Ga O O Ga O O", "tags": "1000001001111010101000100000111111001100000110100011111111101111011010001222122122122221111112211121212112121222112111222112211122122121112212211111111111", "positions_angstrom": [[4.395, 5.795, 12.002], [4.351, 6.326, 8.939], [2.448, 8.462, 8.091], [2.838, 4.144, 6.25], [7.627, 9.33, 5.393], [5.653, 1.527, 7.84], [5.217, 0.718, 9.129], [7.677, 0.293, 6.087], [6.146, 0.677, 6.52], [0.746, 2.343, 9.652], [7.32, 7.719, 12.243], [3.997, 6.203, 10.484], [1.143, 4.636, 13.407], [7.079, 5.138, 6.193], [8.719, 9.95, 11.96], [1.261, 4.443, 6.5], [1.572, 4.523, 10.708], [0.442, 7.311, 6.441], [4.485, 9.549, 10.94], [1.574, 8.473, 6.707], [0.241, 3.421, 5.699], [9.214, 2.897, 6.016], [3.977, 7.044, 12.873], [8.537, 1.519, 5.356], [8.112, 7.9, 6.023], [5.745, 7.101, 8.781], [7.882, 7.853, 7.644], [10.353, 6.924, 7.892], [9.563, 4.313, 10.036], [0.52, 0.204, 11.106], [0.012, 7.731, 9.351], [9.52, 10.284, 10.624], [7.262, 6.192, 12.81], [10.402, 6.706, 10.599], [7.291, 6.694, 8.633], [4.309, 4.074, 6.929], [6.281, 10.013, 12.87], [7.655, 9.173, 12.865], [3.362, 9.729, 8.438], [4.557, 2.524, 7.241], [8.149, 4.062, 5.631], [8.451, 0.153, 7.505], [8.473, 1.536, 8.373], [9.538, 8.995, 9.638], [3.959, 10.462, 9.725], [7.405, 5.312, 7.785], [1.488, 8.359, 9.379], [3.285, 7.091, 8.005], [7.002, 2.208, 8.443], [9.685, 7.836, 5.588], [4.782, 10.246, 12.393], [9.161, 5.682, 10.79], [7.971, 6.453, 10.024], [3.569, 4.425, 12.373], [9.382, 4.489, 15.595], [9.48, 2.91, 15.963], [1.452, 1.458, 10.772], [8.896, 1.061, 9.855], [0.235, 6.281, 16.861], [4.376, 4.826, 8.363], [2.011, 4.072, 12.194], [5.977, 5.449, 12.16], [1.774, 2.371, 12.167], [0.571, 3.936, 9.576], [0.984, 4.418, 8.12], [2.859, 1.009, 10.217], [3.652, 9.679, 13.46], [9.368, 2.627, 7.613], [8.125, 8.988, 14.395], [7.318, 6.586, 5.458], [1.026, 5.926, 5.863], [5.529, 4.662, 6.003], [1.032, 9.796, 18.504], [3.819, 6.357, 20.821], [6.306, 1.11, 22.58], [3.819, 9.856, 20.823], [6.798, 2.855, 18.506], [6.348, 6.357, 20.624], [1.101, 6.353, 20.644], [2.814, 6.434, 15.37], [6.305, 4.608, 22.578], [3.507, 1.103, 22.641], [5.389, 8.029, 18.845], [8.746, 8.105, 22.644], [1.061, 4.603, 22.601], [6.306, 8.113, 22.573], [9.075, 2.85, 20.829], [0.49, 2.724, 16.55], [8.84, 0.51, 17.038], [3.812, 7.776, 17.038], [2.398, 8.331, 18.433], [0.178, 4.614, 18.891], [5.282, 6.076, 16.946], [6.348, 9.864, 20.619], [2.358, 6.354, 22.224], [1.062, 0.145, 14.053], [1.212, 6.525, 18.59], [7.085, 7.816, 15.599], [10.193, 1.102, 21.124], [2.726, 1.063, 13.727], [7.599, 9.855, 22.208], [5.146, 8.149, 15.416], [1.102, 9.855, 20.643], [5.131, 1.257, 19.015], [3.361, 1.736, 15.39], [2.357, 2.852, 22.224], [7.249, 6.25, 14.408], [10.19, 4.602, 21.126], [0.395, 7.645, 14.316], [7.599, 6.354, 22.211], [2.358, 9.854, 22.224], [9.075, 9.853, 20.827], [3.008, 5.99, 17.963], [2.248, 0.91, 18.262], [6.35, 2.853, 20.621], [1.09, 2.719, 18.418], [7.41, 9.553, 16.951], [7.553, 0.926, 18.613], [7.598, 2.851, 22.21], [3.506, 8.104, 22.64], [4.937, 4.606, 21.105], [3.907, 1.471, 17.234], [6.49, 6.226, 18.526], [1.103, 2.848, 20.642], [3.821, 2.855, 20.825], [0.961, 5.944, 14.934], [6.1, 9.981, 18.475], [10.412, 8.098, 19.059], [4.936, 8.108, 21.102], [4.938, 1.106, 21.104], [2.919, 3.29, 17.838], [1.062, 8.105, 22.601], [8.745, 4.601, 22.642], [5.418, 2.977, 17.046], [10.191, 8.104, 21.126], [7.854, 4.701, 18.517], [10.276, 1.028, 18.869], [2.563, 8.864, 15.764], [1.062, 1.106, 22.601], [8.748, 1.101, 22.643], [8.515, 2.664, 17.292], [9.076, 6.354, 20.832], [3.505, 4.606, 22.639], [4.33, 1.275, 12.466], [4.206, 4.578, 17.516], [9.047, 1.515, 15.265], [8.628, 5.438, 12.284], [0.827, 9.236, 15.11], [3.576, 7.996, 14.317], [4.536, 9.999, 17.255], [5.319, 4.566, 19.059], [9.133, 5.366, 17.276], [7.945, 6.869, 17.217], [10.476, 9.797, 16.741]]}, "structure_after_r2SCAN": {"cell_angstrom": [10.5, 10.5, 28.0], "elements": "Si Si Si O O Si O Si O O O O O Si O Si O Si O O O Si O O Si O O O O O Si Si Si O Si Si O Si O O O O Si O Si O O O O O Si Si O O O Si Si O O O Si O O Si O O O O O O O O Hf O O O Hf O O O O O O O O O O O Hf Hf O O O O Hf O Hf Hf Hf Hf Hf O O O O Hf O Hf O Hf Hf O O O O Hf O O Hf O Hf Hf Hf O O Hf Hf O Hf Hf O O O O Hf O O O O O O O O O Ga O O Ga Ga O O Ga O O", "tags": "1000001001111010101000100000111111001100000110100011111111101111011010001222122122122221111112211121212112121222112111222112211122122121112212211111111111", "positions_angstrom": [[4.303, 5.785, 12.05], [4.351, 6.326, 8.939], [2.448, 8.462, 8.091], [2.838, 4.144, 6.25], [7.627, 9.33, 5.393], [5.653, 1.527, 7.84], [5.204, 0.725, 9.132], [7.677, 0.293, 6.087], [6.146, 0.677, 6.52], [0.696, 2.335, 9.662], [7.2, 7.749, 12.34], [4.021, 6.232, 10.513], [1.084, 4.51, 13.486], [7.079, 5.138, 6.193], [8.794, 9.844, 12.016], [1.261, 4.443, 6.5], [1.495, 4.493, 10.765], [0.442, 7.311, 6.441], [4.417, 9.654, 11.004], [1.574, 8.473, 6.707], [0.241, 3.421, 5.699], [9.214, 2.897, 6.016], [3.716, 6.924, 12.991], [8.537, 1.519, 5.356], [8.112, 7.9, 6.023], [5.745, 7.101, 8.781], [7.882, 7.853, 7.644], [10.353, 6.924, 7.892], [9.528, 4.338, 9.999], [0.518, 0.189, 11.101], [0.011, 7.728, 9.35], [9.511, 10.256, 10.643], [7.241, 6.204, 12.869], [10.388, 6.705, 10.601], [7.291, 6.694, 8.633], [4.309, 4.074, 6.929], [6.361, 10.216, 12.715], [7.611, 9.214, 12.903], [3.362, 9.729, 8.438], [4.557, 2.524, 7.241], [8.149, 4.062, 5.631], [8.451, 0.153, 7.505], [8.473, 1.536, 8.373], [9.539, 8.99, 9.63], [3.923, 10.5, 9.723], [7.405, 5.312, 7.785], [1.491, 8.346, 9.38], [3.285, 7.091, 8.005], [7.002, 2.208, 8.443], [9.685, 7.836, 5.588], [4.817, 10.405, 12.402], [9.131, 5.696, 10.777], [7.945, 6.494, 10.041], [3.504, 4.39, 12.361], [9.202, 4.03, 15.682], [9.439, 2.513, 16.24], [1.425, 1.465, 10.785], [8.858, 1.027, 9.871], [-0.012, 5.721, 17.173], [4.376, 4.826, 8.363], [1.947, 4.012, 12.242], [5.882, 5.502, 12.33], [1.704, 2.317, 12.215], [0.541, 3.931, 9.576], [0.984, 4.418, 8.12], [2.833, 1.069, 10.184], [3.872, 9.735, 13.588], [9.368, 2.627, 7.613], [7.9, 9.028, 14.479], [7.318, 6.586, 5.458], [1.026, 5.926, 5.863], [5.529, 4.662, 6.003], [1.029, 9.32, 18.793], [3.841, 5.894, 21.135], [6.328, 0.647, 22.894], [3.841, 9.393, 21.137], [6.752, 2.433, 18.798], [6.37, 5.894, 20.937], [1.123, 5.89, 20.958], [2.483, 5.852, 15.827], [6.327, 4.145, 22.892], [3.529, 0.64, 22.955], [5.4, 7.618, 19.178], [8.768, 7.641, 22.958], [1.083, 4.14, 22.914], [6.328, 7.65, 22.887], [9.097, 2.387, 21.143], [0.435, 2.488, 16.882], [8.878, 0.13, 17.397], [3.547, 7.045, 17.0], [2.263, 7.833, 18.343], [0.262, 4.104, 19.325], [5.1, 5.548, 17.2], [6.37, 9.4, 20.933], [2.38, 5.891, 22.538], [1.164, -0.198, 14.184], [1.062, 5.976, 18.87], [7.074, 7.699, 15.71], [10.215, 0.638, 21.438], [2.664, 0.967, 13.878], [7.621, 9.392, 22.522], [5.109, 7.655, 15.53], [1.124, 9.392, 20.957], [5.074, 0.783, 19.318], [3.248, 1.391, 15.636], [2.379, 2.389, 22.537], [7.399, 6.199, 14.464], [10.212, 4.138, 21.44], [0.141, 7.318, 14.754], [7.621, 5.891, 22.524], [2.38, 9.391, 22.538], [9.097, 9.389, 21.141], [2.892, 5.462, 18.368], [2.228, 0.418, 18.52], [6.372, 2.39, 20.935], [1.069, 2.274, 18.746], [7.464, 9.174, 17.229], [7.511, 0.519, 18.913], [7.62, 2.388, 22.524], [3.528, 7.641, 22.954], [4.959, 4.143, 21.418], [3.884, 1.0, 17.478], [6.335, 5.838, 18.764], [1.125, 2.385, 20.956], [3.843, 2.392, 21.139], [0.692, 5.552, 15.18], [6.067, 9.546, 18.729], [10.398, 7.642, 19.374], [4.958, 7.645, 21.416], [4.96, 0.643, 21.418], [2.895, 2.774, 18.2], [1.084, 7.642, 22.915], [8.767, 4.138, 22.956], [5.374, 2.513, 17.354], [10.213, 7.641, 21.44], [7.767, 4.349, 18.66], [10.24, 0.574, 19.142], [2.614, 8.443, 15.699], [1.084, 0.642, 22.915], [8.77, 0.637, 22.956], [8.451, 2.263, 17.55], [9.098, 5.89, 21.146], [3.527, 4.142, 22.953], [4.219, 1.369, 12.57], [4.106, 4.081, 17.886], [9.146, 1.066, 15.591], [8.57, 5.452, 12.258], [0.831, 8.928, 15.302], [3.744, 8.062, 14.297], [4.637, 9.64, 17.375], [5.296, 4.123, 19.369], [8.781, 5.024, 17.248], [7.676, 6.523, 17.304], [10.535, 9.416, 16.988]]}, "run_times": ["melt and quench of 2 cells with the learned potential PET-MAD, 64 runs (154 atoms): 1,950 to 4,652 s each on 4 vCPUs (AMD EPYC, Intel Xeon).", "r²SCAN relaxation, 128 runs (154 atoms): 86 to 663 s each on 16 vCPUs (AMD EPYC, Intel Xeon).", "HSE06 single point, 4 runs (154 atoms): 330 to 685 s each on 16 vCPUs (AMD EPYC, Intel Xeon)."]}